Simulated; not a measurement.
{"series": "Capture at the levels of C_O–Sr_Hf in Hf₀.₅Zr₀.₅O₂ in hafnia's polar orthorhombic form, with Hf and Zr in alternate (001) planes", "what_changes": "the charge", "about": "These values are gathered from the members' own records, and the series may have further members that aren't given here. A pair of members is compared in the methods that have both. The methods disagree on it if two put it in opposite orders, each by more than any stated margin, and it's otherwise too close to tell if one is within that margin. Signs are counted likewise. A percentage is null where the mean size is within the margin. Agreement between methods doesn't show that they're right.", "quantities": [{"quantity": "the level above the valence band, in eV", "methods_and_checks": ["DFT, in supercells of 120 to 224 sites, with the screened hybrid HSE06, r²SCAN with 1/ε∞ of exact exchange (DD-r²SCAN), the middle-range hybrid HISS and plain r²SCAN. Each has its own band edges and its own curves, along the line between the two charges' minima. A small v is a vacancy. HSE06's levels passed their lab check, missing 55 measured ones, mostly in Si, Ge and GaN, by 0.13 eV on average (10% of the gap), while HISS's and r²SCAN's failed it. HSE06's differences within a host missed by 0.14 eV, nearly their own mean size, its only three in oxides were about 0.4 eV too shallow, and no gate oxide or silicon nitride was checked."], "members": [{"member": "(+1/0)", "note": "It lies on site 1 of O's 4 kinds (1 Hf and 2 Zr at a mean 2.11 Å in the crystal). +1 is never the stable charge. Its own record has further notes. In C_O–Sr_Hf(+1), C has left its site. In C_O–Sr_Hf(0), C has left its site.", "HSE06": 2.95, "DD-r²SCAN": 3.35, "HISS": 3.56, "r²SCAN": 2.16}, {"member": "(-1/-2)", "note": "It lies on site 4 of O's 4 kinds (2 Hf and 2 Zr at a mean 2.19 Å in the crystal). Its own record has further notes.", "HSE06": 3.48, "DD-r²SCAN": 3.9, "HISS": 4.15, "r²SCAN": 2.69}], "agreement": {"margin": 0.03, "all methods": {"on_each_member's_sign": {"disagree": 0}, "on_each_pair's_order": {"disagree": 0}}, "DD-r²SCAN against HSE06": {"on_each_member's_sign": {"disagree": 0}, "on_each_pair's_order": {"disagree": 0}, "mean_difference": 0.41, "mean_absolute_difference_as_percent_of_the_mean_size": 12.8, "mean_absolute_difference_in_changes_between_members_as_percent_of_their_mean_size": 3.8}, "HISS against HSE06": {"on_each_member's_sign": {"disagree": 0}, "on_each_pair's_order": {"disagree": 0}, "mean_difference": 0.64, "mean_absolute_difference_as_percent_of_the_mean_size": 19.9, "mean_absolute_difference_in_changes_between_members_as_percent_of_their_mean_size": 11.3}, "r²SCAN against HSE06": {"on_each_member's_sign": {"disagree": 0}, "on_each_pair's_order": {"disagree": 0}, "mean_absolute_difference_as_percent_of_the_mean_size": 24.6, "mean_absolute_difference_in_changes_between_members_as_percent_of_their_mean_size": 0.0}}}, {"quantity": "the mean of the two charges' relaxation energies, in eV", "methods_and_checks": ["DFT, in supercells of 120 to 224 sites, with the screened hybrid HSE06, r²SCAN with 1/ε∞ of exact exchange (DD-r²SCAN), the middle-range hybrid HISS and plain r²SCAN. Each has its own band edges and its own curves, along the line between the two charges' minima. A small v is a vacancy. These missed their lab check: 20 in HSE06, mostly in GaN, were too large by 0.17 eV on average (53% of their mean), as an offset and not a factor, though changes within a host were good to 28%."], "members": [{"member": "(+1/0)", "note": "It lies on site 1 of O's 4 kinds (1 Hf and 2 Zr at a mean 2.11 Å in the crystal). +1 is never the stable charge. Its own record has further notes. In C_O–Sr_Hf(+1), C has left its site. In C_O–Sr_Hf(0), C has left its site.", "HSE06": 1.09, "DD-r²SCAN": 1.12, "HISS": 1.19, "r²SCAN": 1.02}, {"member": "(-1/-2)", "note": "It lies on site 4 of O's 4 kinds (2 Hf and 2 Zr at a mean 2.19 Å in the crystal). Its own record has further notes.", "HSE06": 1.1, "DD-r²SCAN": 1.13, "HISS": 1.19, "r²SCAN": 1.02}], "agreement": {"margin": 0.03, "all methods": {"on_each_member's_sign": {"disagree": 0}, "on_each_pair's_order": {"agree": 0, "disagree": 0}}, "DD-r²SCAN against HSE06": {"on_each_member's_sign": {"disagree": 0}, "on_each_pair's_order": {"agree": 0, "disagree": 0}, "mean_difference": 0.03, "mean_absolute_difference_as_percent_of_the_mean_size": 2.7, "mean_absolute_difference_in_changes_between_members_as_percent_of_their_mean_size": null}, "HISS against HSE06": {"on_each_member's_sign": {"disagree": 0}, "on_each_pair's_order": {"agree": 0, "disagree": 0}, "mean_difference": 0.095, "mean_absolute_difference_as_percent_of_the_mean_size": 8.7, "mean_absolute_difference_in_changes_between_members_as_percent_of_their_mean_size": null}, "r²SCAN against HSE06": {"on_each_member's_sign": {"disagree": 0}, "on_each_pair's_order": {"agree": 0, "disagree": 0}, "mean_difference": -0.075, "mean_absolute_difference_as_percent_of_the_mean_size": 6.8, "mean_absolute_difference_in_changes_between_members_as_percent_of_their_mean_size": null}}}, {"quantity": "the classical barrier to capturing an electron, in eV, where the level is in the gap and the curves give one under 2.5", "methods_and_checks": ["DFT, in supercells of 120 to 224 sites, with the screened hybrid HSE06, r²SCAN with 1/ε∞ of exact exchange (DD-r²SCAN), the middle-range hybrid HISS and plain r²SCAN. Each has its own band edges and its own curves, along the line between the two charges' minima. A small v is a vacancy. These missed their lab check: half of 16 in HSE06 were 0.12 to 2.3 eV where the measured activation energy is under 0.09, so a high one doesn't show that the real capture is slow."], "members": [{"member": "(+1/0)", "note": "It lies on site 1 of O's 4 kinds (1 Hf and 2 Zr at a mean 2.11 Å in the crystal). +1 is never the stable charge. Its own record has further notes. In C_O–Sr_Hf(+1), C has left its site. In C_O–Sr_Hf(0), C has left its site."}, {"member": "(-1/-2)", "note": "It lies on site 4 of O's 4 kinds (2 Hf and 2 Zr at a mean 2.19 Å in the crystal). Its own record has further notes."}]}, {"quantity": "the classical barrier to capturing a hole, in eV, where the level is in the gap and the curves give one under 2.5", "methods_and_checks": ["DFT, in supercells of 120 to 224 sites, with the screened hybrid HSE06, r²SCAN with 1/ε∞ of exact exchange (DD-r²SCAN), the middle-range hybrid HISS and plain r²SCAN. Each has its own band edges and its own curves, along the line between the two charges' minima. A small v is a vacancy. These missed their lab check: half of 16 in HSE06 were 0.12 to 2.3 eV where the measured activation energy is under 0.09, so a high one doesn't show that the real capture is slow."], "members": [{"member": "(+1/0)", "note": "It lies on site 1 of O's 4 kinds (1 Hf and 2 Zr at a mean 2.11 Å in the crystal). +1 is never the stable charge. Its own record has further notes. In C_O–Sr_Hf(+1), C has left its site. In C_O–Sr_Hf(0), C has left its site."}, {"member": "(-1/-2)", "note": "It lies on site 4 of O's 4 kinds (2 Hf and 2 Zr at a mean 2.19 Å in the crystal). Its own record has further notes."}]}]}